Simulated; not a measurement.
{"formula": "ZrN", "space_group": "Fm-3m", "property": "dilute substitutional solute", "of": {"solute": "Al"}, "method": {"name": "r²SCAN supercell, relaxed in a fixed cell and corrected for its strain", "program": "dft", "known_error": "In pure non-magnetic metals, plain r²SCAN missed 22 measured heats of solution by 0.13 eV on average and up to 0.5, 32 changes of volume by 0.6 Å³ and up to 3.8, with transition metals' the worst, and 18 bindings with a vacancy by 0.07 eV and up to 0.2, and all three heats at saturation were 0.3 to 0.7 eV too high; no compound was checked."}, "notes": ["One atom of Al took the place of one of Zr or N in a supercell of 54 atoms that repeats every 9.7 Å, and the atoms were relaxed in the fixed cell. Each of two unlike sites was calculated.", "The remaining notes are on the crystal's structure and ground state.", "A real form can lie above another if it is made at high pressure or temperature. DFT can also misrank two forms, as r²SCAN puts rutile above anatase, and hcp Co above bcc."], "structure": {"cell": {"a": 4.586}, "sites": [["Zr", "4a", 0, 0, 0], ["N", "4b", 0.5, 0.5, 0.5]], "relaxed_in": "r²SCAN", "starting_structure": "a measured one from the Crystallography Open Database"}, "values": {"replaces": "Zr", "heat_of_solution_from_its_element_eV": -0.37, "chemical_potential_of_the_replaced_atom_for_that_heat_from_its_element_eV": -2.72, "heat_of_solution_at_saturation_eV": 1.74, "change_of_volume_Å3_per_solute_atom": -5.8, "strongest_binding_with_a_neighbouring_vacancy_that_is_not_rare_at_that_chemical_potential_eV": -0.16, "that_vacancy_is_of": "Zr"}, "ground_state": {"method": "r²SCAN", "program": "dft", "energy_above_hull_meV_per_atom": 16, "magnetic_order": "none"}, "notes_on_the_results": {"notes": ["Its heat of solution on Zr is −0.37 eV, counted from fcc Al (space group Fm-3m), so dissolving it gives off heat. That is for the growth of the host that favours the solute most, with a chemical potential, counted from the element at 0 K, of −2.72 eV for Zr, in equilibrium with solid Zr₇N₈ from OQMD. The heat would be 4.65 eV on N, in the growth that favours each. So those differences needn't be site preferences. The Al prefers the site of Zr to that of N by 7.29 eV where the host is grown poorest in Zr, and the site of Zr to that of N by 2.74 eV where it is poorest in N. At saturation the heat on Zr is 1.74 eV, with chemical potentials, counted from the elements at 0 K, of −0.40 eV for Al and −1.01 eV for Zr, in equilibrium with solid AlN from the Materials Project. The higher the heat at saturation, the less dissolves.", "With the Al on Zr, relaxing moves the nearest atoms: 6 N by 0.15 Å inwards. The Al stays on the site, and as nearest neighbours has 6 N at 2.15 Å. By the cell's stress and the host's bulk modulus, each atom of Al would shrink the crystal by 5.8 Å³, or 48% of a mean atom's volume. For the fixed cell's strain, 0.03 eV has been taken off its energy there. This state has no moments, and no run started with one on the solute.", "On N the Al would change the volume by +15.1 Å³, and has 6 Zr at 2.44 Å.", "Its binding energy with a vacancy of Zr at 3.24 Å is −0.16 eV, so they repel. There the Al, which is on Zr, moves 0.21 Å towards the empty site. With other neighbours it is −0.02 eV for N at 2.29 Å. Each is counted from the solute and the vacancy in cells of their own, with every cell corrected for its strain. A lone vacancy takes −0.16 eV on Zr and 2.48 eV on N, in the growth for which the heat of solution is given. With a cost under zero, by these energies the host would lose many such atoms in that growth, and a vacancy is rare only by comparison. The vacancies' order may differ at other chemical potentials. No other form of a vacancy was sought, such as one in which another element's atom has moved in or two neighbours have bonded, and that can be much cheaper. A kind that takes over 0.3 eV more than the cheapest is rare, and its binding doesn't count.", "No site between the atoms was calculated. Each cell without a vacancy was relaxed again after the Al had been pushed 0.3 Å off its place, so that no symmetry could hold it. That gained no more than 0.02 eV. The cells with a vacancy kept their starting symmetry. A lower form may still have been missed. Zero-point motion and the entropy of vibrations are left out.", "The remaining notes are on the crystal's structure and ground state.", "The crystal lies 16 meV per atom above another structure of this formula, one from our own calculations in space group P6_3/mmc."]}, "run_times": {"this_property": ["Choice of a supercell: 4 s on 16 vCPUs (AMD EPYC).", "r²SCAN single point, 3 runs (2 atoms, 18×18×18 k-mesh): 5 s each on 4 vCPUs (AMD EPYC), summing to 15 s.", "r²SCAN single point, 12 runs: from 12 s (53 atoms, 3×3×3 k-mesh, spin-polarised) to 97 s (53 atoms, 6×6×6 k-mesh) on 16 vCPUs (AMD EPYC), summing to 5.8 min.", "r²SCAN relaxation in a fixed cell, 14 runs (3×3×3 k-mesh): from 7 s (54 atoms, 4 steps) to 2.6 min (54 atoms, 5 steps) on 16 vCPUs, summing to 8.4 min.", "Together these used 3.8 vCPU-hours.", "Its runs, timed or not, include those on the perfect crystal, but not any shared ones behind its elements' energies and its competing phases."]}}